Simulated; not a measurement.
{"formula": "NiPdO3", "space_group": "C2/c", "property": "band gap", "method": {"name": "HSE06, without phonons or spin–orbit coupling", "program": "dft", "known_error": "In our tests on 44 magnetic insulators of 3d metals, HSE06 missed the measured gap, mostly an edge of absorption, by 0.7 eV on average, and was usually too wide."}, "notes": ["HSE06's band edges were sought on its k-mesh, at points where the ground state's bands lie at or near their edges, and where its own levels pointed to a narrower gap. So a place that symmetry doesn't fix is usually taken from those bands, and is only rough.", "Coordinates of k are in the reciprocal axes of the conventional cell.", "The remaining notes are on the crystal's structure and ground state.", "r²SCAN+U can choose the wrong magnetic order, or give one to a crystal that really has none."], "caution": "The crystal's structure or ground state is in some doubt; see the notes after the results.", "structure": {"cell": {"a": 9.799, "b": 8.723, "c": 5.277, "beta": 94.16}, "sites": [["Ni", "8f", 0.19, 0.0986, 0.2922], ["Pd", "4e", 0, 0.4116, 0.25], ["Pd", "4e", 0, 0.7672, 0.25], ["O", "8f", 0.1057, 0.2539, 0.0851], ["O", "8f", 0.1077, 0.4152, 0.5942], ["O", "8f", 0.134, 0.0889, 0.6284]], "relaxed_in": "r²SCAN+U (U = 2.4 eV on Ni)", "starting_structure": "a calculated one from the Alexandria database"}, "values": {"band_gap_eV": 1.71, "gap_type": "indirect", "valence_top_at": "zone-boundary point k = (1, 0, −0.5)", "conduction_bottom_at": "near k = (0.23, 0, 0.46)", "least_direct_gap_eV": 1.8, "least_direct_gap_at": "near k = (0.57, 0.1, −0.32)", "sizes_of_the_largest_moments_within_atomic_spheres_μB": {"Ni": 1.61}}, "ground_state": {"method": "r²SCAN+U", "program": "dft", "energy_above_hull_meV_per_atom": 151, "band_gap_eV": 0.65, "magnetic_order": "antiferromagnetic"}, "notes_on_the_results": {"notes": ["The remaining notes are on the crystal's structure and ground state.", "The crystal lies 151 meV per atom above another structure of this formula, one built by analogy with a form of NiVO₃, in space group R-3."]}, "run_times": {"this_property": ["HSE06 single point with band energies (20 atoms, 32 k-points, bands at 5 k-points, spin-polarised): 3.0 min on 16 vCPUs (Intel Xeon)."]}}